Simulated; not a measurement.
{"formula": "Zn3InSb3", "space_group": "R-3", "property": "plasma frequency and Fermi velocity", "method": {"name": "r²SCAN+rVV10", "program": "The DFT code and BoltzTraP2 26.3.1", "known_error": "In our tests on 28 metals, its plasma frequencies missed the measured ones by 13% in the median and were mostly too high, most of all in the magnets Fe and FeSn, at 1.7 and 2.6 times the measured."}, "notes": ["BoltzTraP2 interpolated the bands from 904 irreducible k-points. The sums over the Fermi surface are at 300 K, without spin–orbit coupling. The plasma frequency is Drude's, unscreened. All electrons are taken to have one mean free path λ, which isn't calculated. Correlations that make electrons heavier are left out."], "structure": {"cell": {"a": 7.374, "c": 22.374}, "sites": [["Zn", "18f", 0.0047, 0.327, 0.4643], ["In", "6c", 0, 0, 0.3356], ["Sb", "18f", 0.0034, 0.3429, 0.5858]], "relaxed_in": "r²SCAN+rVV10", "starting_structure": "a calculated one from the Alexandria database"}, "values": {"plasma_frequency_eV": 3.52, "rms_fermi_velocity_1e5_m_per_s": 6.3, "resistivity_times_mean_free_path_1e-16_ohm_m2": 26.3, "lowest_plasma_frequency_eV": 2.83, "highest_plasma_frequency_eV": 3.83, "resistivity_times_mean_free_path_along_best_axis_1e-16_ohm_m2": 22.8, "resistivity_times_mean_free_path_along_worst_axis_1e-16_ohm_m2": 38.1}, "ground_state": {"method": "r²SCAN+rVV10", "program": "dft", "energy_above_hull_meV_per_atom": 91, "magnetic_order": "none"}, "notes_on_the_results": {"notes": ["The plasma frequency is 3.83 eV in the ab plane and 2.83 along c, with a root mean square of 3.52. On their own k-mesh, these sums have 0.30 states per eV and atom at the Fermi level.", "The resistivity times λ is 22.8 × 10⁻¹⁶ Ω m² in the ab plane and 38.1 along c, with a harmonic mean of 26.3."]}, "run_times": {"this_property": ["r²SCAN+rVV10 single point with band energies, 7 runs (14 atoms, 162 k-points): from 11 s (bands at 43 k-points) to 93 s (bands at 904 k-points) on 16 vCPUs, summing to 4.3 min.", "BoltzTraP2, band interpolation and Boltzmann transport, 4 runs (14 atoms, 7 bands): from 4 s (43 irreducible k-points) to 8 s (904 irreducible k-points) on 4 vCPUs (AMD EPYC), summing to 20 s.", "Together these used 70 vCPU-minutes."]}}